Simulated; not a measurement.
{"formula": "SrLa5Bi6", "space_group": "C2/m", "property": "plasma frequency and Fermi velocity", "method": {"name": "r²SCAN+rVV10", "program": "The DFT code and BoltzTraP2 26.3.1", "known_error": "In our tests on 28 metals, its plasma frequencies missed the measured ones by 13% in the median and were mostly too high, most of all in the magnets Fe and FeSn, at 1.7 and 2.6 times the measured."}, "notes": ["BoltzTraP2 interpolated the bands from 433 irreducible k-points. The sums over the Fermi surface are at 300 K, without spin–orbit coupling. The plasma frequency is Drude's, unscreened. All electrons are taken to have one mean free path λ, which isn't calculated. Correlations that make electrons heavier are left out."], "structure": {"cell": {"a": 8.144, "b": 14.103, "c": 8.145, "beta": 109.47}, "sites": [["Sr", "2a", 0, 0, 0], ["La", "2d", 0, 0.5, 0.5], ["La", "4g", 0, 0.3327, 0], ["La", "4h", 0, 0.1647, 0.5], ["Bi", "4i", 0.2555, 0, 0.7477], ["Bi", "8j", 0.2456, 0.3303, 0.7468]], "relaxed_in": "r²SCAN+rVV10", "starting_structure": "a calculated one from the Alexandria database"}, "values": {"plasma_frequency_eV": 2.32, "rms_fermi_velocity_1e5_m_per_s": 4.47, "resistivity_times_mean_free_path_1e-16_ohm_m2": 44.3, "lowest_plasma_frequency_eV": 2.29, "highest_plasma_frequency_eV": 2.35, "resistivity_times_mean_free_path_along_best_axis_1e-16_ohm_m2": 43.0, "resistivity_times_mean_free_path_along_worst_axis_1e-16_ohm_m2": 45.1}, "ground_state": {"method": "r²SCAN+rVV10", "program": "dft", "energy_above_hull_meV_per_atom": 32, "magnetic_order": "none"}, "notes_on_the_results": {"notes": ["The plasma frequency is 2.35 eV at 14° from [10−1], 2.32 along b and 2.29 at 14° from [101], with a root mean square of 2.32. On their own k-mesh, these sums have 0.38 states per eV and atom at the Fermi level.", "The resistivity times λ is 43.0 × 10⁻¹⁶ Ω m² at 20° from c, 45.0 along b and 45.1 at 20° from the normal to the bc plane, with a harmonic mean of 44.3.", "The remaining notes are on the crystal's structure and ground state.", "Spin–orbit coupling takes the ground state's density of states at the Fermi level from 0.39 to 0.26 per eV per atom."]}, "run_times": {"this_property": ["r²SCAN+rVV10 single point with band energies, 5 runs (12 atoms, 96 k-points): from 18 s (bands at 60 k-points) to 53 s (bands at 320 k-points) on 16 vCPUs (AMD EPYC), summing to 3.4 min.", "BoltzTraP2, band interpolation and Boltzmann transport, 3 runs (12 atoms, 6 bands): from 4 s (60 irreducible k-points) to 5 s (150 irreducible k-points) on 4 vCPUs (AMD EPYC), summing to 13 s.", "Together these used 54 vCPU-minutes."]}}